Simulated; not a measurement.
{"formula": "LaSc2Co9", "space_group": "R-3m", "property": "orbital make-up of the electronic states", "method": {"name": "r²SCAN, with Löwdin's projections of the states", "program": "our DFT code", "known_error": "In our tests on 61 crystals, our DFT code and VASP agreed within 0.05 eV on a centre and 1 point on a share nine times in ten, but another choice of orbitals often changes a share by 10 to 60% of itself, and typically moves a centre by 0.1 eV, or by 0.3 for an early metal's d and 0.7 for a metal's p."}, "notes": ["Our DFT code projects the states on free atoms' orbitals, made orthogonal by Löwdin's method, and our own script averages over energy, so counts and shares are approximate.", "A shell's centre is the mean energy of the middle 80% of its filled states, over all its element's atoms, and its marks are the means around their 10% and 90% points. Its count includes its share of the bonds, so a formally empty shell has one too.", "Energies are from the Fermi level, and states are counted down to −12 eV, or −17 for La 5d and Sc 3d. A shell may have gaps between its marks, so its centre is a mean and needn't be a level. Weight in a distant band can pull a mark far out, and the centre too.", "Densities of states are of both spins, and are converged to about 5%, except beside narrow peaks and in dips. Those at the Fermi level are averaged over about 0.1 eV, so beside a steep edge they take in its tail.", "The rest of the states lies in shells that aren't named, such as most elements' outer s, or in no orbital, as between the atoms. Most metals' empty p shells aren't projected on, so their neighbours' counts and shares take in part of that weight.", "The d shells of La and Sc are wide enough to take in part of the neighbours' states, so their weight in the filled states and at the Fermi level can be too high.", "The f shell of La is empty in the free atom, so its count is mixed in from other states, and its weight in the filled states and at the Fermi level depends much on the projection.", "The remaining notes are on the crystal's structure and ground state.", "r²SCAN puts the magnetic metals Cr, Fe and Co too low in energy beside many of their compounds, so one that has been made can seem unstable, most of all where that element is among its competing phases.", "r²SCAN can give a metal moments that are too large, or that the real one lacks, and can choose the wrong order."], "structure": {"cell": {"a": 4.988, "c": 23.505}, "sites": [["La", "3a", 0, 0, 0], ["Sc", "6c", 0, 0, 0.1439], ["Co", "3b", 0, 0, 0.5], ["Co", "6c", 0, 0, 0.3294], ["Co", "18h", 0.1663, 0.8337, 0.2478]], "relaxed_in": "r²SCAN", "starting_structure": "a calculated one from the Alexandria database"}, "values": {"filled_shells": {"La 5d": {"electrons_per_atom": 2.7, "centre_eV": -2.95, "lower_mark_eV": -5.2, "upper_mark_eV": -0.7}, "La 4f": {"electrons_per_atom": 0.3, "centre_eV": -1.97, "lower_mark_eV": -3.9, "upper_mark_eV": -0.2}, "Sc 3d": {"electrons_per_atom": 1.9, "centre_eV": -2.23, "lower_mark_eV": -4.5, "upper_mark_eV": -0.5}, "Co 3d": {"electrons_per_atom": 7.8, "centre_eV": -2.57, "lower_mark_eV": -4.3, "upper_mark_eV": -0.9}}, "states_at_the_fermi_level_per_eV_per_atom": 0.99, "mean_states_per_eV_per_atom_in_ranges_from_the_fermi_level": {"−1.5 to 0 eV": 0.96, "−0.3 to 0 eV": 0.97, "0 to 0.3 eV": 0.91, "0 to 1.5 eV": 1.05}, "shares_at_the_fermi_level_percent": {"Co 3d": 77, "Sc 3d": 7, "La 5d": 4, "La 4f": 1, "the rest": 11}, "states_at_the_fermi_level_per_eV_per_atom_of_its_element": {"La 5d": 0.47, "La 4f": 0.13, "Sc 3d": 0.43, "Co 3d": 1.01}}, "ground_state": {"method": "r²SCAN", "program": "our DFT code", "energy_above_hull_meV_per_atom": 40, "magnetic_order": "ferromagnetic"}, "notes_on_the_results": {"notes": ["Within 1.5 eV of the Fermi level the density of states, per eV and atom and averaged over about 0.1 eV, is highest (1.62) at the lower end of that range. Within 1.5 eV of the Fermi level it is lowest (0.59) at −0.75 eV."]}, "run_times": {"this_property": ["Our DFT code, r²SCAN single point with density of states (12 atoms, 9×9×9 k-mesh, 16×16×16 k-mesh for the density of states, spin-polarised): 1.8 min on 16 vCPUs (AMD EPYC)."]}}